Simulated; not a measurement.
{"formula": "Zr2FePdBi2", "space_group": "I-42d", "property": "band gap", "method": {"name": "HSE06, without phonons or spin–orbit coupling, but for the values that name the coupling", "program": "dft", "known_error": "In our tests on eight compounds of Cr, Fe, Co or Ni without moments, HSE06's gap was always wider than the measured one, by 0.5 to 2.3 eV, about as much as it lay above plain r²SCAN's."}, "notes": ["HSE06's band edges were sought on its k-mesh, at points where the ground state's bands lie at or near their edges, and where its own levels pointed to a narrower gap. So a place that symmetry doesn't fix is usually taken from those bands, and is only rough.", "The change that spin–orbit coupling makes to the gap is from HSE06 made self-consistent with it.", "Coordinates of k are in the reciprocal axes of the conventional cell.", "The remaining notes are on the crystal's structure and ground state.", "r²SCAN puts the magnetic metals Cr, Fe and Co too low in energy beside many of their compounds, so one that has been made can seem unstable, most of all where that element is among its competing phases."], "structure": {"cell": {"a": 6.357, "c": 12.594}, "sites": [["Zr", "8d", 0.2371, 0.25, 0.125], ["Fe", "4a", 0, 0, 0], ["Pd", "4b", 0, 0, 0.5], ["Bi", "8d", 0.7626, 0.25, 0.125]], "relaxed_in": "r²SCAN", "starting_structure": "a calculated one from the Open Quantum Materials Database"}, "values": {"band_gap_eV": 1.04, "gap_type": "indirect", "valence_top_at": "zone-boundary point k = (0.5, 0.5, 0)", "conduction_bottom_at": "near k = (0, 0, 0.76)", "least_direct_gap_eV": 1.28, "least_direct_gap_at": "Γ", "band_gap_with_spin_orbit_eV": 0.99, "least_direct_gap_with_spin_orbit_eV": 1.24}, "ground_state": {"method": "r²SCAN", "program": "dft", "energy_above_hull_meV_per_atom": 54, "band_gap_eV": 0.78, "band_gap_with_spin_orbit_eV": 0.76, "magnetic_order": "none"}, "run_times": {"this_property": ["HSE06 single point with band energies, 2 runs (12 atoms): 24 s (16 k-points, bands at 1 k-point) and 67 s (75 k-points, bands at 6 k-points) on 16 vCPUs (AMD EPYC).", "HSE06+SOC single point with band energies (12 atoms, 16 k-points, bands at 1 k-point): 3.2 min on 16 vCPUs (AMD EPYC).", "Together these used 76 vCPU-minutes."]}}